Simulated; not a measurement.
{"formula": "KBiP4O12", "space_group": "P2_1/c", "property": "band gap", "method": {"name": "HSE06, without phonons or spin–orbit coupling, but for the values that name the coupling", "program": "dft", "known_error": "In our tests on 56 compounds of Tl, Pb or Bi, HSE06 without spin–orbit coupling missed the measured gap by 0.5 eV on average, and was usually too wide."}, "notes": ["HSE06's band edges were sought on its k-mesh, at points where the ground state's bands lie at or near their edges, and where its own levels pointed to a narrower gap. So a place that symmetry doesn't fix is usually taken from those bands, and is only rough.", "The change that spin–orbit coupling makes to the gap is from HSE06 made self-consistent with it.", "HSE06's band edges weren't searched for again with the coupling, so its gap with that may really be narrower.", "In our tests on 16 gaps under 4 eV, HSE06 with the coupling was 0.2 eV narrower than measured on average, and it can be 1 eV narrower in an ionic crystal.", "Coordinates of k are in the reciprocal axes of the conventional cell."], "caution": "The crystal's structure or ground state is in some doubt; see the notes after the results.", "structure": {"cell": {"a": 10.49, "b": 9.05, "c": 12.838, "beta": 126.09}, "sites": [["K", "4e", 0.2541, 0.0752, 0.0465], ["Bi", "4e", 0.3154, 0.7255, 0.8147], ["P", "4e", 0.017, 0.022, 0.2644], ["P", "4e", 0.1957, 0.6047, 0.0167], ["P", "4e", 0.3165, 0.1703, 0.3559], ["P", "4e", 0.3834, 0.0955, 0.7395], ["O", "4e", 0.0348, 0.5471, 0.8876], ["O", "4e", 0.0576, 0.5888, 0.7018], ["O", "4e", 0.1429, 0.5894, 0.3193], ["O", "4e", 0.147, 0.1512, 0.3281], ["O", "4e", 0.1567, 0.7103, 0.0832], ["O", "4e", 0.257, 0.0497, 0.5928], ["O", "4e", 0.271, 0.2051, 0.7505], ["O", "4e", 0.3052, 0.6506, 0.9848], ["O", "4e", 0.3618, 0.0351, 0.3182], ["O", "4e", 0.4202, 0.2352, 0.4875], ["O", "4e", 0.4303, 0.5339, 0.3269], ["O", "4e", 0.4892, 0.6853, 0.7474]], "relaxed_in": "r²SCAN", "starting_structure": "a measured one from the Crystallography Open Database"}, "values": {"band_gap_eV": 6.54, "gap_type": "indirect", "valence_top_at": "Γ", "conduction_bottom_at": "zone-boundary point k = (0.5, 0.5, 0)", "least_direct_gap_eV": 6.61, "least_direct_gap_at": "near k = (0.12, 0, −0.45)", "band_gap_with_spin_orbit_eV": 5.32, "gap_type_with_spin_orbit": "indirect, but nearly direct", "least_direct_gap_with_spin_orbit_eV": 5.34}, "ground_state": {"method": "r²SCAN", "program": "dft", "energy_above_hull_meV_per_atom": 0, "band_gap_eV": 5.66, "band_gap_with_spin_orbit_eV": 4.47, "magnetic_order": "none"}, "notes_on_the_results": {"notes": ["The remaining notes are on the crystal's structure and ground state.", "The ground state's band edges weren't searched for again with spin–orbit coupling, so its gap with that may be too wide."]}, "run_times": {"this_property": ["HSE06 single point with band energies, 2 runs (72 atoms, 6 k-points): 47 s (bands at 8 k-points) and 51 s (bands at 3 k-points) on 32 vCPUs (AMD EPYC).", "HSE06+SOC single point with band energies (72 atoms, 6 k-points, bands at 3 k-points): 8.2 min on 32 vCPUs (AMD EPYC).", "Together these used 5.3 vCPU-hours."]}}